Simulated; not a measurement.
{"formula": "Cs4Re6(CN)4S9", "space_group": "P-1", "property": "effective masses", "method": {"name": "r²SCAN+rVV10 without spin–orbit coupling or phonons, as the bare bands' conductivity masses, averaged over each edge's carriers at 300 K", "program": "The DFT code and BoltzTraP2 26.3.1"}, "notes": ["A carrier's mass is the harmonic mean over directions.", "The distance to the next band is the least at one k-point, among the states within 0.1 eV of the edge.", "A density-of-states mass gives the effective density of states at 300 K, and can lie under the conductivity mass where a band isn't parabolic.", "Spin–orbit coupling on its heavy atoms can change the masses markedly.", "Values are capped at 50 mₑ. A heavier mass is only rough, and the interpolation's noise can make it far too light.", "Coordinates of k are in the reciprocal axes of the conventional cell.", "The remaining notes are on the crystal's structure and ground state.", "The gap in r²SCAN+rVV10 is typically 20 to 30% too narrow, by our tests."], "caution": "Some of these results are doubtful; see the notes after them.", "values": {"electron_mass_mₑ": 7.7, "electron_masses_by_direction_mₑ": {"at 6° from [110]": 4.6, "at 20° from [1−10]": 7.6, "at 19° from the normal to the ab plane": 26}, "electron_density_of_states_mass_mₑ": 4.4, "effective_density_of_conduction_states_at_300_K_per_cm3": 2.3e+20, "conduction_bottom_at": "zone-boundary point k = (−0.5, 0.5, 0.5)", "distance_to_the_next_conduction_band_eV": 0.0, "hole_mass_mₑ": 1.8, "hole_masses_by_direction_mₑ": {"along [011]": 0.65, "at 2° from the normal to the bc plane": 7.5, "at 24° from [01−1]": "over 50"}, "hole_density_of_states_mass_mₑ": 3.4, "effective_density_of_valence_states_at_300_K_per_cm3": 1.6e+20, "valence_top_at": "Γ", "distance_to_the_next_valence_band_eV": 0.19}, "structure": {"cell": {"a": 9.886, "b": 9.976, "c": 15.073, "alpha": 102.6, "beta": 107.82, "gamma": 101.45}, "sites": [["Cs", "2i", 0.0956, 0.2924, 0.098], ["Cs", "2i", 0.0998, 0.8199, 0.5906], ["Cs", "2i", 0.2622, 0.3963, 0.8046], ["Cs", "2i", 0.2755, 0.8343, 0.2591], ["Re", "2i", 0.3291, 0.5139, 0.4153], ["Re", "2i", 0.3304, 0.0493, 0.9471], ["Re", "2i", 0.3899, 0.3627, 0.5341], ["Re", "2i", 0.3877, 0.8297, 0], ["Re", "2i", 0.4911, 0.642, 0.5987], ["Re", "2i", 0.4911, 0.915, 0.8751], ["C", "2i", 0.1377, 0.5333, 0.3185], ["C", "2i", 0.1391, 0.1062, 0.8841], ["C", "2i", 0.2581, 0.2125, 0.5733], ["C", "2i", 0.2622, 0.64, 0.0071], ["N", "2i", 0.0364, 0.1429, 0.848], ["N", "2i", 0.0357, 0.5476, 0.2613], ["N", "2i", 0.1766, 0.1368, 0.5953], ["N", "2i", 0.1935, 0.5367, 0.0148], ["S", "2i", 0.2292, 0.5134, 0.5429], ["S", "2i", 0.2292, 0.8076, 0.8371], ["S", "2i", 0.246, 0.2549, 0.3614], ["S", "2i", 0.2441, 0.968, 0.0639], ["S", "2i", 0.4386, 0.128, 0.8381], ["S", "2i", 0.4359, 0.7709, 0.4802], ["S", "2i", 0.4539, 0.2823, 0.0664], ["S", "2i", 0.4509, 0.5094, 0.2982], ["S", "2i", 0.4712, 0.8436, 0.7082]], "relaxed_in": "r²SCAN+rVV10", "starting_structure": "a calculated one from the Materials Project"}, "ground_state": {"method": "r²SCAN+rVV10", "program": "dft", "energy_above_hull_meV_per_atom": 0, "magnetic_order": "none"}, "notes_on_the_results": {"notes": ["Holes, whose edge lies at Γ: 0.65 mₑ along [011], 7.50 at 2° from the normal to the bc plane and 130 at 24° from [01−1], with a harmonic mean of 1.80. Their density-of-states mass, with all bands and valleys, is 3.43 mₑ. At the edge's own wavevector, the next band lies 0.39 eV lower. Among the states within 0.1 eV of the edge, that vertical distance falls to about 0.19 eV."], "on_the_method": {"known_error": "We have no test on bands as narrow as its electrons', whose masses depend strongly on the functional, and whose real carriers often hop as small polarons, while in our tests the holes' masses of nine semiconductors were 13% off HSE06's."}}, "run_times": {"this_property": ["r²SCAN+rVV10 single point with band energies, 6 runs (54 atoms, 12 k-points): from 39 s (bands at 31 k-points) to 3.9 min (bands at 320 k-points) on 16 vCPUs (AMD EPYC), summing to 14 min.", "BoltzTraP2, band interpolation and Boltzmann transport (54 atoms, 10 bands, 602 irreducible k-points): 15 s on 4 vCPUs (Intel Xeon).", "Together these used 3.8 vCPU-hours."]}}